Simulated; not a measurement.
{"formula": "Al2O3", "space_group": "Cmcm", "property": "lattice thermal conductivity", "of": {"temperature_K": 300}, "method": {"name": "harmonic phonons by finite displacements in r²SCAN", "program": "Our DFT code for the forces and phonopy 4.13 for the interpolation, with our own scripts for the force constants and sums", "known_error": "In our tests of r²SCAN, 11 of 136 crystals with a measured structure had an imaginary mode, and in 7 crystals whose lowest mode was at 20i to 73i cm⁻¹, VASP's lay within 9 cm⁻¹ of it."}, "notes": ["Wavevectors q are in the reciprocal axes of the conventional cell.", "The remaining notes are on the crystal's structure and ground state.", "The gap in r²SCAN is typically 20 to 30% too narrow, by our tests."], "caution": "Some of these results are doubtful; see the notes after them.", "values": {"conductivity_W_per_m_K": null}, "structure": {"cell": {"a": 2.648, "b": 8.848, "c": 6.977}, "sites": [["Al", "4a", 0, 0, 0], ["Al", "4c", 0, 0.2456, 0.25], ["O", "4c", 0, 0.893, 0.25], ["O", "8f", 0, 0.3656, 0.5782]], "relaxed_in": "r²SCAN", "starting_structure": "a calculated one from the Open Quantum Materials Database"}, "ground_state": {"method": "r²SCAN", "program": "our DFT code", "energy_above_hull_meV_per_atom": 294, "magnetic_order": "none"}, "notes_on_the_results": {"notes": ["No conductivity was calculated, since the Boltzmann equation needs every phonon to be real.", "There are imaginary modes at 9 of the 12 wavevectors that were calculated. The lowest calculated mode is 155i cm⁻¹ at q = (1/2, 1/2, 0). It has 90% of its kinetic energy on Al and 10% on O, and moves the atoms mostly along c. Al moves furthest. So the crystal would distort at 0 K, unless zero-point motion prevents it. Heat can make such a structure stable, which harmonic phonons can't show.", "The remaining notes are on the crystal's structure and ground state.", "The crystal lies 294 meV per atom above another structure of this formula, a measured one (COD 2300448) in space group R-3c."]}, "run_times": {"this_property": ["Our DFT code, r²SCAN single point, 47 runs: from 9 s (10 atoms, 160 k-points) to 37 s (20 atoms, 80 k-points) on 4 vCPUs, summing to 18 min.", "Our DFT code, r²SCAN single point, 49 runs (40 atoms, 40 k-points): 11 to 21 s each on 16 vCPUs (AMD EPYC), summing to 13 min.", "Our DFT code, r²SCAN DFPT permittivity and Born charges with their ground state (10 atoms, 120 k-points, further k-points of its own for the field's response): 6 s on 4 vCPUs (Intel Xeon 6975P-C).", "phonopy, phonon spectrum and thermal properties from given force constants (10 atoms): 5 s on 4 vCPUs (AMD EPYC).", "phonopy, phonon density of states from given force constants (10 atoms): 3 s on 4 vCPUs (AMD EPYC).", "Together these used 4.8 vCPU-hours."]}}